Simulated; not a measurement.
{"series": "Ions by the loss of O from MoO2Hₙ, in the gas", "what_changes": "the number of H ligands, n", "about": "These values are gathered from the members' own records, and the series may have further members that aren't given here. A pair of members is compared in the methods that have both. The methods disagree on it if two put it in opposite orders, each by more than any stated margin, and it's otherwise too close to tell if one is within that margin. Signs are counted likewise. A percentage is null where the mean size is within the margin. Agreement between methods doesn't show that they're right.", "quantities": [{"quantity": "the threshold at 0 K of dissociative attachment, with the electron on what is lost, in eV", "methods_and_checks": ["A threshold is the least energy that an electron has to bring for the parts at rest, with no barrier or resonance calculated, and a negative one means that the step gives out energy. Single points in PySCF, in a triple-zeta basis with diffuse functions (quadruple zeta for CCSD(T)), on ωB97X-D3(BJ) structures, with a shared spin–orbit shift and, unless the value is vertical, zero-point energy. A member may never have been made. Each ion has the lowest form that any start reached. Other isomers weren't searched for, and may lie lower. Thresholds of attachment aren't checked against measurements."], "members": [{"member": "e⁻ + MoO2 → MoO + O⁻", "note": "CCSD(T) is unsure, since its triples move it by 0.61 eV for this value.", "ωB97M-V": 4.78, "PBE0-D3(BJ)": 4.79, "r²SCAN-D4": 5.06, "B2GP-PLYP-D3(BJ)": 5.27, "CCSD(T)": 5.08}, {"member": "e⁻ + MoO2H → Mo(O)H + O⁻", "note": "ωB97M-V is 0.37 eV from CCSD(T) for this value, so the main value is unsure. CCSD(T) is unsure, since its triples move it by 0.60 eV for this value.", "ωB97M-V": 4.81, "PBE0-D3(BJ)": 4.88, "r²SCAN-D4": 5.19, "B2GP-PLYP-D3(BJ)": 5.36, "CCSD(T)": 5.18}, {"member": "e⁻ + MoO2H2 → Mo(O)H2 + O⁻", "note": "ωB97M-V is 0.44 eV from CCSD(T) for this value, so the main value is unsure. CCSD(T) is unsure, since its triples move it by 0.62 eV for this value.", "ωB97M-V": 4.81, "PBE0-D3(BJ)": 4.93, "r²SCAN-D4": 5.27, "B2GP-PLYP-D3(BJ)": 5.44, "CCSD(T)": 5.25}], "agreement": {"margin": 0.05, "all methods": {"on_each_member's_sign": {"agree": 3, "disagree": 0}, "on_each_pair's_order": {"agree": 0, "disagree": 0, "too_close_to_tell": 3}}, "PBE0-D3(BJ) against ωB97M-V": {"on_each_member's_sign": {"agree": 3, "disagree": 0}, "on_each_pair's_order": {"agree": 0, "disagree": 0, "too_close_to_tell": 3}, "mean_difference": 0.0667, "mean_absolute_difference_as_percent_of_the_mean_size": 1.4, "mean_absolute_difference_in_changes_between_members_as_percent_of_their_mean_size": null}, "r²SCAN-D4 against ωB97M-V": {"on_each_member's_sign": {"agree": 3, "disagree": 0}, "on_each_pair's_order": {"agree": 0, "disagree": 0, "too_close_to_tell": 3}, "mean_difference": 0.373, "mean_absolute_difference_as_percent_of_the_mean_size": 7.8, "mean_absolute_difference_in_changes_between_members_as_percent_of_their_mean_size": null}, "B2GP-PLYP-D3(BJ) against ωB97M-V": {"on_each_member's_sign": {"agree": 3, "disagree": 0}, "on_each_pair's_order": {"agree": 0, "disagree": 0, "too_close_to_tell": 3}, "mean_difference": 0.557, "mean_absolute_difference_as_percent_of_the_mean_size": 11.6, "mean_absolute_difference_in_changes_between_members_as_percent_of_their_mean_size": null}, "CCSD(T) against ωB97M-V": {"on_each_member's_sign": {"agree": 3, "disagree": 0}, "on_each_pair's_order": {"agree": 0, "disagree": 0, "too_close_to_tell": 3}, "mean_difference": 0.37, "mean_absolute_difference_as_percent_of_the_mean_size": 7.7, "mean_absolute_difference_in_changes_between_members_as_percent_of_their_mean_size": null}}}, {"quantity": "the threshold at 0 K of dissociative ionisation, in eV", "methods_and_checks": ["A threshold is the least energy that an electron has to bring for the parts at rest, with no barrier or resonance calculated, and a negative one means that the step gives out energy. Single points in PySCF, in a triple-zeta basis with diffuse functions (quadruple zeta for CCSD(T)), on ωB97X-D3(BJ) structures, with a shared spin–orbit shift and, unless the value is vertical, zero-point energy. A member may never have been made. Each ion has the lowest form that any start reached. Other isomers weren't searched for, and may lie lower. The check that follows covers only the members that are marked as within it. On 16 measured thresholds of dissociative ionisation (of halomethanes, three hydrides and three carbonyls), ωB97M-V is off by a mean of 0.25 eV (2.1%), which passes the limit of 3% that was set beforehand, as do its trends."], "members": [{"member": "e⁻ + MoO2 → MoO⁺ + O + 2 e⁻", "note": "The methods disagree on the spin of MoO⁺: the doublet is lower in ωB97M-V, by up to 0.10 eV. The relaxed MoO⁺ is taken as the quartet in every method. CCSD(T) is unsure, since its triples move it by 0.70 eV for this value.", "ωB97M-V": 13.79, "PBE0-D3(BJ)": 13.79, "r²SCAN-D4": 14.23, "B2GP-PLYP-D3(BJ)": 14.04, "CCSD(T)": 13.89}, {"member": "e⁻ + MoO2H → Mo(O)H⁺ + O + 2 e⁻", "note": "CCSD(T) is unsure, since its triples move it by 0.70 eV for this value.", "ωB97M-V": 14.14, "PBE0-D3(BJ)": 14.2, "r²SCAN-D4": 14.69, "B2GP-PLYP-D3(BJ)": 14.51, "CCSD(T)": 14.4}, {"member": "e⁻ + MoO2H2 → Mo(O)H2⁺ + O + 2 e⁻", "note": "CCSD(T) is unsure, since its triples move it by 0.64 eV for this value.", "ωB97M-V": 14.61, "PBE0-D3(BJ)": 14.63, "r²SCAN-D4": 15.07, "B2GP-PLYP-D3(BJ)": 14.97, "CCSD(T)": 14.87}], "agreement": {"margin": 0.05, "all methods": {"on_each_member's_sign": {"agree": 3, "disagree": 0}, "on_each_pair's_order": {"agree": 3, "disagree": 0}}, "PBE0-D3(BJ) against ωB97M-V": {"on_each_member's_sign": {"agree": 3, "disagree": 0}, "on_each_pair's_order": {"agree": 3, "disagree": 0}, "mean_difference": 0.0267, "mean_absolute_difference_as_percent_of_the_mean_size": 0.2, "mean_absolute_difference_in_changes_between_members_as_percent_of_their_mean_size": 7.3}, "r²SCAN-D4 against ωB97M-V": {"on_each_member's_sign": {"agree": 3, "disagree": 0}, "on_each_pair's_order": {"agree": 3, "disagree": 0}, "mean_difference": 0.483, "mean_absolute_difference_as_percent_of_the_mean_size": 3.4, "mean_absolute_difference_in_changes_between_members_as_percent_of_their_mean_size": 13.4}, "B2GP-PLYP-D3(BJ) against ωB97M-V": {"on_each_member's_sign": {"agree": 3, "disagree": 0}, "on_each_pair's_order": {"agree": 3, "disagree": 0}, "mean_difference": 0.327, "mean_absolute_difference_as_percent_of_the_mean_size": 2.3, "mean_absolute_difference_in_changes_between_members_as_percent_of_their_mean_size": 14.6}, "CCSD(T) against ωB97M-V": {"on_each_member's_sign": {"agree": 3, "disagree": 0}, "on_each_pair's_order": {"agree": 3, "disagree": 0}, "mean_difference": 0.207, "mean_absolute_difference_as_percent_of_the_mean_size": 1.5, "mean_absolute_difference_in_changes_between_members_as_percent_of_their_mean_size": 19.5}}}, {"quantity": "the threshold at 0 K of dissociative attachment, with the electron on what remains, in eV", "methods_and_checks": ["A threshold is the least energy that an electron has to bring for the parts at rest, with no barrier or resonance calculated, and a negative one means that the step gives out energy. Single points in PySCF, in a triple-zeta basis with diffuse functions (quadruple zeta for CCSD(T)), on ωB97X-D3(BJ) structures, with a shared spin–orbit shift and, unless the value is vertical, zero-point energy. A member may never have been made. Each ion has the lowest form that any start reached. Other isomers weren't searched for, and may lie lower. Thresholds of attachment aren't checked against measurements."], "members": [{"member": "e⁻ + MoO2 → MoO⁻ + O", "note": "The methods disagree on the spin of MoO⁻: the sextet is lower in PBE0-D3(BJ) and r²SCAN-D4, by up to 0.23 eV. The relaxed MoO⁻ is taken as the quartet in every method.", "ωB97M-V": 5.07, "PBE0-D3(BJ)": 5.24, "r²SCAN-D4": 5.67, "B2GP-PLYP-D3(BJ)": 5.59, "CCSD(T)": 5.24}, {"member": "e⁻ + MoO2H → Mo(O)H⁻ + O", "note": "CCSD(T) is unsure, since its triples move it by 0.80 eV for this value. The triplet of Mo(O)H⁻ lies too close to its quintet to be sure of its spin.", "ωB97M-V": 5.09, "PBE0-D3(BJ)": 5.03, "r²SCAN-D4": 5.39, "B2GP-PLYP-D3(BJ)": 5.66, "CCSD(T)": 5.38}, {"member": "e⁻ + MoO2H2 → Mo(O)H2⁻ + O", "note": "The methods disagree on the spin of Mo(O)H2⁻: the quartet is lower in PBE0-D3(BJ) and r²SCAN-D4, by up to 0.15 eV. The relaxed Mo(O)H2⁻ is taken as the doublet in every method. ωB97M-V is 0.41 eV from CCSD(T) for this value, so the main value is unsure. Its own record has more doubts.", "ωB97M-V": 4.87, "PBE0-D3(BJ)": 5.04, "r²SCAN-D4": 5.45, "B2GP-PLYP-D3(BJ)": 5.5, "CCSD(T)": 5.28}], "agreement": {"margin": 0.05, "all methods": {"on_each_member's_sign": {"agree": 3, "disagree": 0}, "on_each_pair's_order": {"agree": 0, "disagree": 2, "too_close_to_tell": 1}}, "PBE0-D3(BJ) against ωB97M-V": {"on_each_member's_sign": {"agree": 3, "disagree": 0}, "on_each_pair's_order": {"agree": 1, "disagree": 0, "too_close_to_tell": 2}, "mean_difference": 0.0933, "mean_absolute_difference_as_percent_of_the_mean_size": 2.7, "mean_absolute_difference_in_changes_between_members_as_percent_of_their_mean_size": 104.5}, "r²SCAN-D4 against ωB97M-V": {"on_each_member's_sign": {"agree": 3, "disagree": 0}, "on_each_pair's_order": {"agree": 1, "disagree": 1, "too_close_to_tell": 1}, "mean_difference": 0.493, "mean_absolute_difference_as_percent_of_the_mean_size": 9.8, "mean_absolute_difference_in_changes_between_members_as_percent_of_their_mean_size": 136.4}, "B2GP-PLYP-D3(BJ) against ωB97M-V": {"on_each_member's_sign": {"agree": 3, "disagree": 0}, "on_each_pair's_order": {"agree": 2, "disagree": 0, "too_close_to_tell": 1}, "mean_difference": 0.573, "mean_absolute_difference_as_percent_of_the_mean_size": 11.4, "mean_absolute_difference_in_changes_between_members_as_percent_of_their_mean_size": 50.0}, "CCSD(T) against ωB97M-V": {"on_each_member's_sign": {"agree": 3, "disagree": 0}, "on_each_pair's_order": {"agree": 1, "disagree": 0, "too_close_to_tell": 2}, "mean_difference": 0.29, "mean_absolute_difference_as_percent_of_the_mean_size": 5.8, "mean_absolute_difference_in_changes_between_members_as_percent_of_their_mean_size": 109.1}}}]}